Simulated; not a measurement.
{"step": "AlH2F* → AlHF* + H*", "face": "IrAl(110)", "about": "Part of a network of reactions for the thermal atomic layer deposition of IrAl on itself. The slab was cut from the crystal at rev-vdW-DF2's lattice (a = 3.006 Å), and is 6.5 Å thick, with its lowest 50% of atoms held and Al and Ir outermost. In rev-vdW-DF2 it had the lowest surface energy, by only 1 to 3%, of 8 endings of 5 low-index faces that aren't polar, each in its smallest cell, at chemical potentials midway between those of the film's equilibria with its two neighbouring solids. In rev-vdW-DF2's tests of this slab with Cl, CO and an adatom, a finer k-mesh than the energies' moved an energy of adsorption by up to 0.04 eV (2.2%), a wider cell (where the site was the same) by 0.02 eV (1.0%), and more held layers by 0.08 eV (4.1%), where the percentages are of those energies' mean size.", "method": "Plane-wave PAW DFT in our DFT code. rev-vdW-DF2 made the structures and vibrations, from starts that learned potentials proposed, and r²SCAN+rVV10, optB88-vdW and RPBE are single points on those structures. optB88-vdW is close kin to rev-vdW-DF2, so their agreement shows little, and RPBE has no dispersion, so it binds large fragments too weakly. A star marks what is adsorbed. Each fragment is alone in its cell on a clean face, where a film that grows is crowded and rough. Energies are electronic, with no zero-point energy unless they say so. The slab is Al32Ir32, with its lowest 32 atoms held, in a cell of 1.02 nm² by 22.5 Å, with a dipole correction. Its k-mesh is 2×2 shifted for structures and 3×3 for energies, which are extrapolated from a Gaussian smearing of 0.2 eV. Each energy had a search for lower electronic states. rev-vdW-DF2's also tested for a magnet, and the other methods have spin only where it found one. Wavenumbers are with the slab held still, so by the reduced mass the stretch of a bond to one of its atoms is too low, by up to about half where that atom is much the lighter. Reactants and products are each at their lowest found, and apart, from runs that aren't among those timed here. Free molecules and solids were relaxed in rev-vdW-DF2 too, in cells and meshes of their own, and each method has one cutoff for them and the slab. Atoms count as bonded within 1.22 times the sum of their covalent radii plus 0.1 Å, and hollows of different stacking aren't told apart.", "search": "The learned potential PET-MAD began 18 scans and 40 guesses with the bonds half made, and refined the lowest, which it also tried at 24 other places. Another learned potential climbed from 32 copies of the lowest tops. DFT tried 1 of the lowest paths, and a lower one may exist. Moves between sites and conformers are taken to be faster than the step. One calculator jumped between all these structures, which is the likely cause of any warning on its trajectory's energy.", "known_errors": ["Against 15 barriers of small molecules on Ru, Rh, Ir and NiAl, derived from measurements (three are those of functionals that match molecular beams, one of them RPBE), the mean absolute error was 0.41 eV (46% of the mean size) in rev-vdW-DF2, 0.50 (55%) in r²SCAN+rVV10, 0.35 (39%) in optB88-vdW and 0.16 (18%) in RPBE. On average rev-vdW-DF2 put the 7 from the gas 0.56 eV (77%) too low, the 5 splittings on the surface 0.29 eV (31%) too low and the 3 recombinations 0.28 eV (22%) too high. In rev-vdW-DF2, 29 differences between them of over 0.2 eV (0.87 on average) were 58% off, and 86% had the right sign. So rev-vdW-DF2 missed our pass mark (0.2 eV and 25%, with differences under 50% off and 85% right in sign). RPBE met it. Trends between faces are barely tested. No measured case had a halogen, a precursor or a large ligand, or was on Mo or a silicide.", "In all 26 whole reactions that were checked against tabulated enthalpies (of metal halides, carbonyls and RuO₄), all four methods put the way from the gaseous precursor to the film too far uphill, by a mean 1.6 to 1.9 eV a molecule (47% to 57% of the mean size). Their spread doesn't show this error, and how it's shared among the steps is unknown.", "A random 162 steps were searched again on PET-MAD alone, about three times as hard and from another seed. In rev-vdW-DF2 its top was over 0.1 eV lower (about 14% of a typical barrier) in 24, and that much higher in 11. Only 10 of the lower ones were converged saddles that lead to the products, and those were at most 0.5 eV lower.", "As a test of the program alone, VASP made r²SCAN+rVV10 single points on the same structures for 1099 steps of smaller fragments without spin. Its barriers differed from our DFT code's by a mean 0.004 eV (0.6% of their mean size), and by at most 0.03."], "outcome": "The top is a saddle that was converged on DFT's forces, with a negative curvature along its mode. DFT relaxations from its two sides gave the structures before and after it. Those could stop at 0.05 eV/Å, so either may be a shelf and no true minimum. The Al–H distance is already 2.08 Å in the minimum before this saddle, as such a bond is stretched in the reactant too.", "top_above_the_reactants_eV": {"rev-vdW-DF2": 0.11, "r²SCAN+rVV10": 0.13, "optB88-vdW": 0.12, "RPBE": 0.11, "range": "0.02 eV, 17% of their mean size (0.02 eV without RPBE)"}, "top_above_the_free_molecule_eV": {"rev-vdW-DF2": -3.42, "r²SCAN+rVV10": -4.02, "optB88-vdW": -3.19, "RPBE": -2.97, "range": "1.05 eV, 31% of their mean size (0.83 eV without RPBE)", "signs": "agree"}, "reaction_energy_eV": {"rev-vdW-DF2": -0.25, "r²SCAN+rVV10": -0.21, "optB88-vdW": -0.26, "RPBE": -0.25, "range": "0.05 eV, 21% of their mean size (0.05 eV without RPBE)", "signs": "agree"}, "rates": {"about": "By transition-state theory, at kT/h over the highest in free energy of the top and the two sides, with no tunnelling, diffusion or count of equivalent paths. Where two fragments meet, a constant is per site, and is to be multiplied by both coverages. The adsorbate's atoms vibrate harmonically on a rigid slab, with imaginary modes and those under 50 cm⁻¹ raised to that, which understates the entropy of what is loosely bound.", "°C": [200, 300, 400], "forward": {"rev-vdW-DF2_zero_point_change_to_the_top_eV": -0.06, "rev-vdW-DF2_prefactor_over_the_top_at_300_°C_per_s": "2.7e+13", "log10_rate_constant_per_s": {"rev-vdW-DF2": [12.9, 13.0, 13.1], "r²SCAN+rVV10": [12.6, 12.8, 13.0], "optB88-vdW": [12.7, 12.9, 13.0], "RPBE": [12.9, 13.0, 13.1], "range": [0.3, 0.2, 0.1], "range_without_RPBE": [0.3, 0.2, 0.1]}}, "backward": {"rev-vdW-DF2_zero_point_change_to_the_top_eV": -0.05, "rev-vdW-DF2_prefactor_over_the_top_at_300_°C_per_s": "7.4e+12", "log10_rate_constant_per_s": {"rev-vdW-DF2": [9.5, 10.1, 10.6], "r²SCAN+rVV10": [9.6, 10.2, 10.6], "optB88-vdW": [9.2, 9.9, 10.4], "RPBE": [9.5, 10.1, 10.6], "range": [0.4, 0.3, 0.2], "range_without_RPBE": [0.4, 0.3, 0.2]}}, "from_the_gas": {"about": "Of an ideal gas that is trapped at every collision, and then either leaves or takes this step, on 15 sites a nm².", "collisions_per_site_and_s_at_10_Pa": [12000.0, 11000.0, 9800.0], "log10_chance_per_collision": {"rev-vdW-DF2": [0.0, 0.0, 0.0], "r²SCAN+rVV10": [0.0, 0.0, 0.0], "optB88-vdW": [0.0, 0.0, 0.0], "RPBE": [0.0, 0.0, 0.0], "range": [0.0, 0.0, 0.0], "range_without_RPBE": [0.0, 0.0, 0.0]}}}, "in_rev-vdW-DF2": {"apart": {"AlH2F*": "Al to 2 Al and 2 Ir; H to 1 Ir (×2)", "AlHF*": "Al to 2 Al and 2 Ir; H to 1 Ir", "H*": "H to 1 Ir"}, "along_the_path": {"before": {"eV_against_the_top_on_the_structures_mesh": -0.1, "parting_Al1–H3_Å": 2.08, "bonded": "Al to 2 Al and 2 Ir; H to 1 Ir (×2)"}, "top": {"eV_against_the_top_on_the_structures_mesh": 0.0, "parting_Al1–H3_Å": 2.74, "bonded": "Al to 2 Al and 2 Ir; H to 1 Ir (×2)"}, "after": {"eV_against_the_top_on_the_structures_mesh": -0.05, "parting_Al1–H3_Å": 3.1, "bonded": "Al to 2 Al and 2 Ir; H to 2 Ir; H to 1 Ir"}}, "at_the_top": {"bonds_to_the_slab_Å": {"Al1–Ir(s)": [2.4, 2.46], "Al1–Al(s)": [2.92, 2.94], "H3–Ir(s)": [1.68], "H4–Ir(s)": [1.64]}, "own_bonds_Å": {"Al1–F2": 1.65}, "bader_charge_e": 0.92, "bader_charges_e": {"Al1": 2.11, "F2": -0.87, "H3": -0.12, "H4": -0.2}, "work_function_eV": {"clean": 5.22, "with_it": 5.35}, "d_band_centre_of_the_bonded_atoms_when_clean_eV": -1.69, "largest_move_of_a_slab_atom_Å": 0.2, "wavenumbers_cm-1": "412i 56 102 107 179 235 251 272 618 847 1727 1936", "structure_Å": "Al1 0.00 0.00 1.81; F2 0.02 0.01 3.47; H3 -1.41 -2.24 1.14; H4 1.01 1.78 1.53; Al(s) -1.79 1.33 -0.10; Al(s) 1.83 -1.22 -0.10; Ir(s) 0.93 1.32 -0.04; Ir(s) -0.88 -1.20 -0.06"}}, "notes": ["No barrier was sought between the gas and its adsorbed state."], "doubts": ["Some of these results are doubtful; see the notes after them."], "notes_on_the_results": {"doubts": ["AlH2F* is 1.47 eV higher in rev-vdW-DF2 in the lowest pose found with no bond past the usual limit.", "AlHF* is 0.62 eV higher in rev-vdW-DF2 in the lowest pose found with no bond past the usual limit."]}, "run_times": ["a search for a fragment's poses with the learned potential PET-MAD (68 atoms): 117 s on 16 vCPUs (AMD EPYC).", "a search for a step's saddles with the learned potential PET-MAD (68 atoms): 402 s on 16 vCPUs (AMD EPYC).", "rev-vdW-DF2 search for a saddle and its ends in our DFT code, with the learned potential PET-MAD choosing the steps, 3 runs (68 atoms): 181 to 566 s each on 16 vCPUs (AMD EPYC, Intel Xeon).", "rev-vdW-DF2 relaxation of a slab in our DFT code (64 atoms): 18 s on 16 vCPUs (AMD EPYC).", "rev-vdW-DF2 single point on a slab in our DFT code, with a search for lower electronic states, 3 runs (64 to 68 atoms): 18 to 192 s each on 16 vCPUs (AMD EPYC).", "r²SCAN+rVV10 single point on a slab in our DFT code, with a search for lower electronic states, 2 runs (64 to 68 atoms): 67 to 218 s each on 16 vCPUs (AMD EPYC, Intel Xeon).", "optB88-vdW single point on a slab in our DFT code, with a search for lower electronic states, 2 runs (64 to 68 atoms): 24 to 31 s each on 16 vCPUs (AMD EPYC).", "RPBE single point on a slab in our DFT code, with a search for lower electronic states, 2 runs (64 to 68 atoms): 18 to 22 s each on 16 vCPUs (AMD EPYC).", "searches for saddles and their ends with a learned potential, and not DFT (68 atoms): 24 s on one shared H100.", "rev-vdW-DF2 force constants of an adsorbate by finite differences in our DFT code (68 atoms): 609 s on 16 vCPUs (Intel Xeon)."]}